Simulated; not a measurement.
{"title": "Y in place of Al, by its depth in H-covered AlN(0001)", "sort": "surface segregation", "process": "epitaxy on AlN from the vapour, or its doping, pretreatment or contamination", "equation": "Y (deep) + Al (shallow) → Y (shallow) + Al (deep)", "surface": "H-covered AlN(0001): the face that ends in Al. Three top atoms in four bear H.", "series": [{"series": "surface segregation, as the dopant changes (its sublattice: cation sites; crystal: AlN; face: (0001); cover: H; with one top atom in four uncovered)", "what_changes": "the dopant", "here": "Y"}, {"series": "surface segregation, as the crystal changes (dopant: Y; its sublattice: cation sites; face: (0001); cover: H; with one top atom in four uncovered)", "what_changes": "the crystal", "here": "AlN"}, {"series": "surface segregation, as the face changes (dopant: Y; its sublattice: cation sites; crystal: AlN; cover: H)", "what_changes": "the face", "here": "(0001), with one top atom in four uncovered"}], "method": {"slab": "The slab has 10 atomic layers, and was built at the bulk's r²SCAN+rVV10 lattice constants. Its lowest two layers are held, as is the underside's ending of H on three dangling bonds in four and BF₃ on the fourth. The top's reconstruction and cover were chosen, and weren't tested against others. The dopant was relaxed from the lattice's sites. No other form, such as an interstitial, was searched for. For this record DFT relaxed all but the 45 held atoms of the slab's 150 (Al₅₉YB₃N₆₀H₁₈F₉), in a periodic cell of 10.75 by 10.75 Å at 120° (1.00 nm²) that is 27.5 Å high. Any DFT that went into making the slab beforehand, as for its lattice constants, was done in our DFT code, another plane-wave PAW code.", "dft": "Plane-wave PAW DFT in VASP 6.6.1, with a cutoff of 500 eV, a 2×2 mesh of k-points shifted from Γ by 0.5 and 0.5 of a step, Gaussian smearing of 0.02 eV and a dipole correction. The PAW datasets are VASP's Al, B_GW, F_GW_new, H_GW, N_GW_new and Y_sv, whose projectors are applied in real space on slabs. Structures were converged on r²SCAN+rVV10's own forces, to 0.03 eV/Å unless a doubt says otherwise, by our optimiser, in which a learned potential only chooses the next point. Each energy is then a single point from a fresh start, with its total moment held at a whole number. Where a closed shell on a slab had orbitals that polarise easily, or a narrow gap, a start with opposed moments was tried too, and a triplet if that won, if the gap was narrow or, in r²SCAN+rVV10, if one atom had filled and empty levels close together. A molecule with a small gap was tried at other total moments. Other methods began from r²SCAN+rVV10's moments, and on a slab kept an open shell's total. The lowest state is given, and that search can miss a lower one. The values in HSE06-D3(BJ), rev-vdW-DF2 and RPBE are such single points on r²SCAN+rVV10's structures, and not those methods' own minima or saddles. RPBE has no dispersion term, so can put a state that dispersion binds, as it does a large adsorbed molecule, far too high. Short launches in RPBE start each run, seed its spins, and print the charges of r²SCAN+rVV10's orbitals, which they then hold still. Their energies and forces, of which VASP can warn, aren't used.", "search": "Each slab was relaxed by DFT from the built lattice, with no search for rebuilt forms, so a lower form may exist."}, "known_errors": ["This sort of step missed our check against measurements. Against 6 measured segregation enthalpies on Si(001) and Ge(001), r²SCAN+rVV10 was off by 0.29 eV on average (53% of their mean size), and too low in 4. On the same structures the error was 0.30 eV (53%) in HSE06-D3(BJ), 0.26 eV (47%) in rev-vdW-DF2, 0.28 eV (51%) in RPBE. Of 9 differences over 0.3 eV between those cases, r²SCAN+rVV10 had the right sign in 8, and was off by 0.39 eV (72%) on average. The references are all one laboratory's, from growth that may not have reached equilibrium, and no compound was checked. These checks, and any counts of repeated searches, are from calculations in our DFT code, another code. On our DFT code's structures for 81 cases, VASP's barriers and energies differed from that code's by a mean 0.016 eV in r²SCAN+rVV10 (1.4% of their mean size), by 0.009 eV or less in HSE06-D3(BJ) and RPBE (under 1%), and by 0.031 eV in rev-vdW-DF2 (3%). In the 38 quickest of 64 cases that were repeated whole, r²SCAN+rVV10's values differed by a median 0.013 eV (1%). But three of those searches ended with another path or site, and had values up to fourfold, or 1.5 eV, apart.", "In our DFT code, a finer k-mesh moved barriers and reaction energies by under 0.01 eV on average (under 1%), and by 0.17 eV at most.", "Segregation energies can depend more on the k-mesh than that average, where the dopant gives a carrier. A dopant can also give its carrier to the surface's own states, and its energy then needn't have levelled off by the deep reference's layer. Those tests were in our DFT code.", "Energies are electronic ones, extrapolated to no smearing, with no zero-point, thermal or entropy terms and no spin–orbit coupling. They hold for this slab and coverage, and the slab's size wasn't varied for this case."], "doubts": ["Some of these results are doubtful; see the notes after them."], "values": [{"quantity": "segregation energy to the top atomic layer (a covered site)", "definition": "The neutral slab's energy with the Y atom there, less that with it in the fifth atomic layer, so it's negative where the shallower site is favoured. There is one Y atom to 100 Å² of the face, so neither state is the dilute bulk's. Where a layer has several such sites, the lowest counts. In a covered site the Y atom starts bonded to that site's H.", "eV": {"r²SCAN+rVV10": -2.82, "HSE06-D3(BJ)": -2.6, "rev-vdW-DF2": -2.55, "RPBE": -2.59}, "agreement": "The slab's 3 methods with dispersion agree on the sign, and span 0.27 eV, or 10% of r²SCAN+rVV10's value. RPBE, without dispersion, has the same sign as r²SCAN+rVV10."}, {"quantity": "segregation energy to the top atomic layer (a threefold site)", "definition": "As for the value before, at this site.", "eV": {"r²SCAN+rVV10": -2.8, "HSE06-D3(BJ)": -2.59, "rev-vdW-DF2": -2.53, "RPBE": -2.55}, "agreement": "The slab's 3 methods with dispersion agree on the sign, and span 0.27 eV, or 10% of r²SCAN+rVV10's value. RPBE, without dispersion, has the same sign as r²SCAN+rVV10."}, {"quantity": "segregation energy to the third atomic layer", "definition": "As for the value before, at this site.", "eV": {"r²SCAN+rVV10": 0.09, "HSE06-D3(BJ)": 0.18, "rev-vdW-DF2": 0.05, "RPBE": 0.03}, "agreement": "The slab's 3 methods with dispersion agree on the sign, and span 0.13 eV."}], "notes": ["HSE06-D3(BJ)'s exact exchange is on VASP's coarser grid (PRECFOCK = Fast). "], "states": {"about": "All of these are r²SCAN+rVV10's, unless a key names another method. An atom's number is its place in the cell, and a bonded neighbour is any atom within about 1.3 times the sum of the covalent radii, which at a saddle can be a mere contact. A slab's gap and edges are those of the whole thin slab at its k-points, surface states and underside included, so they aren't the material's own. Those points omit Γ, so they can overstate even the slab's gap, and serve only to compare states. The dipole is the whole cell's, and is positive where its positive end is on top. Bader's charges are from VASP's smooth valence density, in basins that critic2 found, and in tests lay up to 0.23 e from those of our DFT code (about 6% of Si's, and 10% of H's). ", "each": [{"state": "Y in the top atomic layer (a covered site)", "formula": "Al₅₉YB₃N₆₀H₁₈F₉", "forms_relaxed_by_dft": 1, "bonded_neighbours_Å": {"Y6": "N20 2.25, N17 2.29, N16 2.39, H149 2.47"}, "bader_charges_e": {"Y6": 2.1}, "gap_eV": {"r²SCAN+rVV10": 4.22, "HSE06-D3(BJ)": 5.02}, "band_edges_from_the_vacuum_eV": {"r²SCAN+rVV10": {"highest_filled": -7.38, "lowest_empty": -3.16}, "HSE06-D3(BJ)": {"highest_filled": -7.88, "lowest_empty": -2.86}}, "dipole_e_Å": 0.1, "positions_Å": "Y6 3.53 3.28 19.32; N16 4.48 1.53 18.01; N17 1.75 3.13 17.88; N20 4.50 4.71 17.87; H149 3.49 5.64 20.09"}, {"state": "Y in the top atomic layer (a threefold site)", "formula": "Al₅₉YB₃N₆₀H₁₈F₉", "forms_relaxed_by_dft": 1, "bonded_neighbours_Å": {"Y1": "N16 2.29, N23 2.29, N13 2.30"}, "bader_charges_e": {"Y1": 2.12}, "gap_eV": {"r²SCAN+rVV10": 4.26, "HSE06-D3(BJ)": 5.04}, "band_edges_from_the_vacuum_eV": {"r²SCAN+rVV10": {"highest_filled": -7.36, "lowest_empty": -3.1}, "HSE06-D3(BJ)": {"highest_filled": -7.83, "lowest_empty": -2.8}}, "dipole_e_Å": 0.06, "positions_Å": "Y1 3.59 0.00 19.30; N13 1.75 0.00 17.92; N16 4.50 1.59 17.92; N23 4.50 -1.59 17.92"}, {"state": "Y in the third atomic layer", "formula": "Al₅₉YB₃N₆₀H₁₈F₉", "forms_relaxed_by_dft": 2, "bonded_neighbours_Å": {"Y28": "N42 2.17, N40 2.17, N37 2.20, N16 2.29"}, "bader_charges_e": {"Y28": 1.97}, "gap_eV": {"r²SCAN+rVV10": 3.83, "HSE06-D3(BJ)": 4.61}, "band_edges_from_the_vacuum_eV": {"r²SCAN+rVV10": {"highest_filled": -7.91, "lowest_empty": -4.09}, "HSE06-D3(BJ)": {"highest_filled": -8.41, "lowest_empty": -3.8}}, "dipole_e_Å": -0.32, "positions_Å": "N16 4.45 1.51 18.61; Y28 4.52 1.61 16.33; N37 3.50 -0.13 15.45; N40 6.48 1.54 15.39; N42 3.47 3.27 15.39"}, {"state": "Y in the fifth atomic layer", "formula": "Al₅₉YB₃N₆₀H₁₈F₉", "forms_relaxed_by_dft": 2, "bonded_neighbours_Å": {"Y49": "N64 2.17, N71 2.17, N61 2.17, N37 2.25"}, "bader_charges_e": {"Y49": 1.97}, "gap_eV": {"r²SCAN+rVV10": 3.81, "HSE06-D3(BJ)": 4.61}, "band_edges_from_the_vacuum_eV": {"r²SCAN+rVV10": {"highest_filled": -8.08, "lowest_empty": -4.27}, "HSE06-D3(BJ)": {"highest_filled": -8.58, "lowest_empty": -3.98}}, "dipole_e_Å": -0.54, "positions_Å": "N37 3.58 0.00 15.99; Y49 3.58 0.00 13.75; N61 1.58 0.00 12.90; N64 4.59 1.74 12.92; N71 4.59 -1.74 12.92"}]}, "notes_on_the_results": {"doubts": ["With Y in the top layer, that site's H has passed to an Al, so the cover isn't wholly in place.", "As DFT relaxed the state “Y in the top atomic layer (a covered site)”, Al10–H149 formed.", "As DFT relaxed the state “Y in the fifth atomic layer”, Al1–N37 formed.", "The slab is bonded otherwise in the state “Y in the top atomic layer (a covered site)” than in “Y in the fifth atomic layer” (Al10–H149 formed), so the energy between them includes that rebuilding.", "The slab is bonded otherwise in the state “Y in the top atomic layer (a threefold site)” than in “Y in the fifth atomic layer” (Y1–N37 parted), so the energy between them includes that rebuilding.", "The slab is bonded otherwise in the state “Y in the third atomic layer” than in “Y in the fifth atomic layer” (Al1–N37 parted), so the energy between them includes that rebuilding."]}, "run_times": ["r²SCAN+rVV10 relaxation in VASP, with the learned potential PET-MAD choosing the steps, 6 runs (150 atoms): 698 to 2,128 s each on 32 vCPUs (AMD EPYC, Intel Xeon).", "r²SCAN+rVV10 single point in VASP, after a rough start in RPBE, 6 runs (150 atoms): 348 to 609 s each on 32 vCPUs (AMD EPYC).", "rev-vdW-DF2 single point in VASP, after a rough start in RPBE, 4 runs (150 atoms): 285 to 795 s each on 16 vCPUs (AMD EPYC, Intel Xeon).", "RPBE single point in VASP, after a rough start in RPBE, 4 runs (150 atoms): 286 to 453 s each on 16 vCPUs (AMD EPYC, Intel Xeon).", "HSE06-D3(BJ) single point in VASP, after a rough start in RPBE, 4 runs (150 atoms): 3,667 to 5,142 s each on 32 vCPUs (AMD EPYC)."]}